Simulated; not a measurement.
{"formula": "ZnIn2Se2S2", "space_group": "P1", "property": "Bader charges", "method": {"name": "r²SCAN+rVV10, with Bader's analysis of the density", "program": "our DFT code", "known_error": "In our tests on over 100 crystals, our DFT code's and VASP's mean charges of an element differed by 0.01 e in the median, and by about 0.3 e at most, in perchlorates, where our DFT code's match a calculation with all the electrons."}, "notes": ["A Bader charge is not an oxidation state: in a salt it's usually smaller, and in an alloy it also counts how the atoms share the space.", "Our own script averages the atoms' charges, and gives any maximum of the density on a bond between two like atoms of a non-metal or metalloid to those atoms.", "The remaining notes are on the crystal's structure and ground state.", "The gap in r²SCAN+rVV10 is typically 20 to 30% too narrow, by our tests."], "values": {"mean_charges_e": {"Zn": 0.87, "In": 1.23, "Se": -0.75, "S": -0.91}, "mean_basin_volumes_Å3": {"Zn": 14.0, "In": 19.7, "Se": 32.3, "S": 29.3}}, "structure": {"cell": {"a": 5.554, "b": 5.603, "c": 6.878, "alpha": 113.34, "beta": 113.83, "gamma": 89.97}, "sites": [["Zn", "1a", 0, 0, 0], ["In", "1a", 0.5019, 0.4864, 0.0034], ["In", "1a", 0.7421, 0.2404, 0.5018], ["Se", "1a", 0.1322, 0.6447, 0.7328], ["Se", "1a", 0.9236, 0.8591, 0.2698], ["S", "1a", 0.3499, 0.3689, 0.2528], ["S", "1a", 0.6189, 0.0925, 0.7507]], "relaxed_in": "r²SCAN+rVV10", "starting_structure": "a calculated one from the Open Quantum Materials Database"}, "ground_state": {"method": "r²SCAN+rVV10", "program": "our DFT code", "energy_above_hull_meV_per_atom": 18, "magnetic_order": "none"}, "run_times": {"this_property": ["Our DFT code, r²SCAN+rVV10 single point with Bader charges (7 atoms, 294 k-points): 18 s on 16 vCPUs (AMD EPYC)."]}}